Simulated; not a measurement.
{"formula": "Ca6SnO8", "space_group": "Fm-3m", "property": "point defect", "of": {"defect": "Ca vacancy"}, "method": {"name": "HSE06 supercell at one k-point, with the atoms held where r²SCAN left them after a search in PBEsol, and corrected for its size", "program": "VASP 6.6.1, with our DFT code for the band gap and the permittivities, and pydefect 0.10.1 for the correction", "known_error": "This sort of defect wasn't checked systematically, but donors' levels deeper than 0.1 eV were 0.3 eV from measured ones on average, and anion vacancies' 0.5 eV; it binds localised holes less deeply than our study in r²SCAN, by up to 2 eV in the widest gaps."}, "notes": ["VASP then ran HSE06 on seven of the defect's structures and on the perfect cell, with the atoms held. Those are the states that were stable in r²SCAN or might become so, and the hybrid hasn't tested any other charge. The valence-band top is the perfect cell's highest level, moved by r²SCAN's step from its k-point to the true top, and the gap of 4.9 eV is HSE06's by our DFT code. These values leave out spin–orbit coupling, which hardly changes the ground state's gap.", "At a charge of 0 or above, the vacancy's holes can bond the anions around it in many ways. So further starting structures brought those anions together, or moved one towards the empty site. The most promising new structures, if any, were also relaxed in r²SCAN, and count where it finds them clearly lower. A still lower one isn't ruled out.", "Only the nearest neighbours are listed, so longer bonds may be left out.", "The remaining notes are on the crystal's structure and ground state.", "The gap in r²SCAN is typically 20 to 30% too narrow, by our tests."], "caution": "Some of these results are doubtful; see the notes after them.", "structure": {"cell": {"a": 9.521}, "sites": [["Ca", "24d", 0, 0.25, 0.25], ["Sn", "4a", 0, 0, 0], ["O", "8c", 0.25, 0.25, 0.25], ["O", "24e", 0.2208, 0, 0]], "relaxed_in": "r²SCAN", "starting_structure": "a calculated one, made by putting other elements into a structure from the Materials Project or the Crystallography Open Database and relaxing it with the learned potential PET-OMat"}, "values": {"host_band_gap_eV": 4.9, "stable_charges": [2, 0, -1, -2], "transition_levels": [{"charges": "+2/0", "above_valence_band_eV": 0.83, "below_conduction_band_eV": 4.07}, {"charges": "0/-1", "above_valence_band_eV": 0.87, "below_conduction_band_eV": 4.03}, {"charges": "-1/-2", "above_valence_band_eV": 1.15, "below_conduction_band_eV": 3.75}]}, "ground_state": {"method": "r²SCAN", "program": "our DFT code", "energy_above_hull_meV_per_atom": 14, "magnetic_order": "none"}, "notes_on_the_results": {"notes": ["Charges from +4 to −2 were calculated, in a supercell of 60 atoms whose images lie 9.5 Å apart. There, at one mean-value k-point, away from Γ, VASP relaxed 39 defect structures with PBEsol, and then, with r²SCAN, the best at each charge that the defect held. A relaxation stops, often at its first step in the second functional, once it is predicted to gain under 4 meV more in the first or 8 meV in the second, and that gain is counted. One that runs out of steps may have up to 50 meV left. The size correction (after Kumagai and Oba) uses a static permittivity of 11.1.", "As the Fermi level rises through the gap, the defect's charge goes from +2 to 0, then −1, then −2. (+2/0) lies 0.83 eV above the valence-band top and 4.07 eV below the conduction-band bottom. It takes more than one electron at once (negative U), and there the charge +1 lies 0.13 eV higher. (0/−1) lies 0.87 eV above the valence-band top and 4.03 eV below the conduction-band bottom. (−1/−2) lies 1.15 eV above the valence-band top and 3.75 eV below the conduction-band bottom.", "Counting from the valence-band top, the study from r²SCAN's energies, in the same gap, has (+2/−1) unsettled at 0.50 eV; (−1/−2) at 1.79 eV. That study's energy at a charge of −1 isn't plain r²SCAN's, whose self-interaction tends to spread a carrier. The trapped hole's energy is taken from its orbital, as calculated in the same structure without that carrier.", "At a charge of −2, its 6 nearest O (at first 2.39 Å away) move about 0.15 Å outwards. At a charge of −1, with one unpaired electron and 64% of the atoms' spin on one O, its 6 nearest O (at first 2.39 Å away) move about 0.15 Å outwards. At a charge of 0, its 6 nearest O (at first 2.39 Å away) move by up to 0.2 Å outwards and 0.6 Å inwards, and two O have formed a bond of 1.56 Å. At a charge of +2, one O atom nearby moves 1.9 Å towards the site, and then has 2 O at 1.49 Å.", "At a charge of +3, HSE06 leaves a force of 1.2 eV/Å, net of any in the perfect cell, on an atom of a localised state that misses being stable by 0.20 eV, so that state might gain up to some tenths of an eV by relaxing. With self-interaction taken out, the study in r²SCAN traps a hole 1.79 eV from the valence-band top, at a charge of −1. Methods can differ by half an eV or more on such a carrier, even on one structure.", "HSE06 often makes so wide a gap too narrow, by a few tenths of an eV or, in the widest, by over 2 eV, so levels may lie further from one edge or both than is given, and one just inside the true gap may be missed."]}, "run_times": {"this_property": ["Our DFT code, r²SCAN single point (15 atoms, 4×4×4 k-mesh): 5 s on 4 vCPUs (Intel Xeon).", "Our DFT code, HSE06 single point with band energies (15 atoms, 3×3×3 k-mesh, bands at 1 k-point): 18 s on 16 vCPUs (AMD EPYC).", "Our DFT code, r²SCAN single point with band energies (15 atoms, 5×5×5 k-mesh, bands at 4 k-points): 10 s on 4 vCPUs (AMD EPYC).", "Our DFT code, r²SCAN DFPT Γ-point phonons, permittivity and Born charges with their ground state (15 atoms, 4×4×4 k-mesh, further k-points of its own for the field's response): 35 s on 16 vCPUs (Intel Xeon).", "pydefect, finite-size charge corrections, 52 runs: 2 to 6 s each on 4 vCPUs (AMD EPYC), summing to 2.5 min.", "Its runs, timed or not, include those on the perfect crystal, and the semilocal search for the defect's structures."]}}